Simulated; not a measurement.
{"formula": "BaY4S6", "space_group": "Cmcm", "property": "plasma frequency and Fermi velocity", "method": {"name": "r²SCAN", "program": "The DFT code and BoltzTraP2 26.3.1", "known_error": "In our tests on 28 metals, its plasma frequencies missed the measured ones by 13% in the median and were mostly too high, most of all in the magnets Fe and FeSn, at 1.7 and 2.6 times the measured."}, "notes": ["BoltzTraP2 interpolated the bands from 525 irreducible k-points. The sums over the Fermi surface are at 300 K, without spin–orbit coupling. The plasma frequency is Drude's, unscreened. All electrons are taken to have one mean free path λ, which isn't calculated. Correlations that make electrons heavier are left out."], "values": {"plasma_frequency_eV": 2.65, "rms_fermi_velocity_1e5_m_per_s": 4.57, "resistivity_times_mean_free_path_1e-16_ohm_m2": 34.0, "lowest_plasma_frequency_eV": 0.87, "highest_plasma_frequency_eV": 3.27, "resistivity_times_mean_free_path_along_best_axis_1e-16_ohm_m2": 23.7, "resistivity_times_mean_free_path_along_worst_axis_1e-16_ohm_m2": 217}, "structure": {"cell": {"a": 3.987, "b": 13.022, "c": 20.404}, "sites": [["Ba", "4c", 0, 0.159, 0.25], ["Y", "8f", 0, 0.0952, 0.627], ["Y", "8f", 0, 0.3627, 0.5398], ["S", "4a", 0, 0, 0], ["S", "4c", 0, 0.8385, 0.25], ["S", "8f", 0, 0.2696, 0.0848], ["S", "8f", 0, 0.4602, 0.656]], "relaxed_in": "r²SCAN", "starting_structure": "a calculated one from the Alexandria database"}, "ground_state": {"method": "r²SCAN", "program": "dft", "energy_above_hull_meV_per_atom": 25, "magnetic_order": "none"}, "notes_on_the_results": {"notes": ["The plasma frequency is 3.27 eV along a, 3.11 along b and 0.87 along c, with a root mean square of 2.65. On their own k-mesh, these sums have 0.31 states per eV and atom at the Fermi level.", "The resistivity times λ is 23.7 × 10⁻¹⁶ Ω m² along a, 24.2 along b and 217 along c, with a harmonic mean of 34.0."]}, "run_times": {"this_property": ["r²SCAN single point with band energies, 7 runs (22 atoms, 80 k-points): from 17 s (bands at 44 k-points) to 68 s (bands at 525 k-points) on 16 vCPUs (AMD EPYC), summing to 5.7 min.", "BoltzTraP2, band interpolation and Boltzmann transport, 4 runs (22 atoms, 6 bands): from 3 s (44 irreducible k-points) to 5 s (525 irreducible k-points) on 4 vCPUs (AMD EPYC), summing to 15 s.", "Together these used 92 vCPU-minutes."]}}